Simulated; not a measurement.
{"material": "amorphous Mg₀.₉Ba₀.₁O₁ on monolayer MoS₂", "family": "amorphous insulators on monolayer channels", "design": {"channel": "MoS2", "host": "Mg", "guest": "Ba", "share": 0.1, "nitrogen": 0}, "what": "one cell of amorphous Mg₀.₉Ba₀.₁O₁", "formula": "Ba6Mg57O63", "method": "Quenched from the melt with the learned potential PET-MAD, which also gave the vibrations, and relaxed with its cell in r²SCAN (our DFT code). The gap with vibrations is from one snapshot, so its difference from the gap at rest is noisy. A gap is at Γ. It passes over one filled level for every 20 anions, and up to as many empty ones that are spread over fewer than ten atoms. The optical permittivity is from r²SCAN in VASP.", "check_against_measurements": {"summary": "This method failed its check, against 20 barriers for holes by photoemission on MoS₂ and WS₂ of one or more layers. A change of insulator was 1.31 eV off (root mean square), where 0.5 was allowed and predicting no change gives 1.28. The values were 1.0 eV off, and the worst, one each of TiO₂ and ZnO, 2.5 eV. Three changes of channel on silica were 0.95 eV off, against 0.57. Six conduction edges by internal photoemission were from 0.4 eV too low to 1.4 eV too high. These figures are from before hydrogen was tethered to the anions in the melt. The channel's gap, which the barrier for electrons subtracts, is unchecked, as are the density, the permittivity and the bonds.", "properties": {}}, "caveats": ["By our own rule, a cell is partly crystallised if its cations' strongest Bragg peak is over half a perfect crystal's. Glassy ones have 0.15 to 0.4 of it, and some lie between.", "The hybrid's gaps of these glasses can miss those of real films by about 2 eV either way. Silica's is 9.9 eV against a measured 8.9 (Afanas'ev and Stesmans, 2000)."], "quench_ps": 13.8, "partly_crystallised": false, "density_g_cm3": 3.231, "optical_permittivity_zz": 2.954, "gap_ev": {"r2scan": 3.128, "hse06": 4.077, "dielectric_dependent_pbe0": 5.609, "dielectric_dependent_pbe0_with_vibrations": 5.416}, "cations": {"Ba": {"anions_around": 6.5, "median_bond_angstrom": 2.717}, "Mg": {"anions_around": 4.316, "median_bond_angstrom": 2.003}}, "largest_force_left_ev_angstrom": 0.031, "structure_from_learned_potential": {"lattice_angstrom": [[11.827, 0.0, 0.0], [0.0, 11.827, 0.0], [0.0, 0.0, 11.827]], "sites_fractional": [["Mg", 0.6629, 0.3531, 0.5466], ["O", 0.5664, 0.3617, 0.3438], ["O", 0.0068, 0.6602, 0.7813], ["Mg", 0.2826, 0.2992, 0.8511], ["O", 0.8096, 0.4588, 0.3801], ["O", 0.2681, 0.3404, 0.0234], ["O", 0.5611, 0.8376, 0.3483], ["Mg", 0.7502, 0.5918, 0.0436], ["O", 0.4505, 0.3505, 0.8673], ["Mg", 0.6355, 0.5224, 0.3825], ["O", 0.1993, 0.1481, 0.8812], ["O", 0.3742, 0.1899, 0.3996], ["O", 0.1745, 0.4281, 0.8123], ["O", 0.9804, 0.9557, 0.1412], ["Mg", 0.6733, 0.8519, 0.9869], ["O", 0.1521, 0.5438, 0.0914], ["Mg", 0.781, 0.295, 0.9895], ["Mg", 0.1397, 0.4324, 0.9736], ["Mg", 0.8541, 0.716, 0.8176], ["Mg", 0.2219, 0.5737, 0.7479], ["O", 0.9576, 0.1766, 0.2113], ["Mg", 0.182, 0.3865, 0.6035], ["Mg", 0.6517, 0.4634, 0.8862], ["Mg", 0.8852, 0.0837, 0.0856], ["Mg", 0.5014, 0.6288, 0.135], ["Mg", 0.65, 0.7692, 0.467], ["Mg", 0.8661, 0.5874, 0.2978], ["Mg", 0.3007, 0.5798, 0.5064], ["O", 0.667, 0.5213, 0.5519], ["Mg", 0.2296, 0.9799, 0.8831], ["Mg", 0.3858, 0.8939, 0.1076], ["Mg", 0.4288, 0.7917, 0.4638], ["Mg", 0.5211, 0.5954, 0.595], ["O", 0.285, 0.2675, 0.675], ["Mg", 0.6977, 0.7313, 0.2257], ["Mg", 0.9009, 0.8171, 0.0879], ["Ba", 0.9471, 0.4306, 0.7917], ["O", 0.9016, 0.5181, 0.6067], ["O", 0.4017, 0.9958, 0.2392], ["O", 0.7252, 0.3241, 0.8316], ["Mg", 0.051, 0.6491, 0.1751], ["O", 0.3656, 0.7272, 0.1299], ["Ba", 0.269, 0.1435, 0.1273], ["O", 0.6185, 0.8699, 0.8256], ["Mg", 0.1733, 0.1538, 0.7163], ["O", 0.0942, 0.9024, 0.8283], ["Ba", 0.4556, 0.7186, 0.8311], ["O", 0.9107, 0.0972, 0.9222], ["O", 0.0008, 0.3303, 0.9972], ["O", 0.627, 0.0744, 0.3283], ["Mg", 0.8075, 0.6051, 0.5126], ["Mg", 0.2331, 0.6766, 0.0366], ["O", 0.2737, 0.5412, 0.3096], ["Mg", 0.1332, 0.4675, 0.3688], ["Ba", 0.7774, 0.2433, 0.3054], ["O", 0.7689, 0.6982, 0.3845], ["O", 0.1781, 0.0183, 0.6252], ["O", 0.4102, 0.9589, 0.5035], ["Mg", 0.4305, 0.3507, 0.0295], ["Mg", 0.5107, 0.9851, 0.8691], ["O", 0.7446, 0.1726, 0.0907], ["Mg", 0.1057, 0.74, 0.4088], ["Mg", 0.9122, 0.3935, 0.4985], ["Mg", 0.3301, 0.965, 0.6427], ["O", 0.1429, 0.7782, 0.2508], ["O", 0.6928, 0.429, 0.0453], ["O", 0.5725, 0.5384, 0.7613], ["Mg", 0.595, 0.1279, 0.039], ["Mg", 0.4473, 0.4329, 0.7261], ["Ba", 0.0025, 0.1324, 0.5255], ["Mg", 0.2115, 0.2543, 0.3828], ["O", 0.1664, 0.3412, 0.2486], ["O", 0.5387, 0.7596, 0.5925], ["O", 0.276, 0.7383, 0.4443], ["Mg", 0.0367, 0.1955, 0.8942], ["Mg", 0.7624, 0.9553, 0.3331], ["O", 0.5358, 0.9594, 0.0441], ["O", 0.9064, 0.9836, 0.3998], ["Mg", 0.5909, 0.4162, 0.178], ["O", 0.0678, 0.7503, 0.0384], ["Mg", 0.3174, 0.0313, 0.3803], ["O", 0.7042, 0.9193, 0.5236], ["O", 0.4364, 0.4727, 0.1418], ["Mg", 0.5683, 0.2598, 0.7949], ["Mg", 0.4116, 0.4556, 0.3564], ["O", 0.0726, 0.339, 0.4743], ["O", 0.2475, 0.6774, 0.8747], ["Mg", 0.0974, 0.7488, 0.8787], ["O", 0.6332, 0.5752, 0.2276], ["Mg", 0.5043, 0.198, 0.2957], ["O", 0.3699, 0.5635, 0.6646], ["O", 0.4753, 0.5884, 0.4351], ["Mg", 0.9374, 0.9499, 0.8558], ["O", 0.1541, 0.5534, 0.5905], ["O", 0.4996, 0.2361, 0.13], ["Mg", 0.8728, 0.8778, 0.5403], ["Mg", 0.5674, 0.9521, 0.2183], ["Mg", 0.2655, 0.4513, 0.1661], ["O", 0.0262, 0.5932, 0.3379], ["O", 0.3692, 0.9451, 0.7978], ["O", 0.7786, 0.5759, 0.8688], ["O", 0.0209, 0.2221, 0.7288], ["O", 0.5871, 0.1245, 0.8724], ["O", 0.2478, 0.9445, 0.0417], ["Mg", 0.7243, 0.5696, 0.7057], ["Mg", 0.6635, 0.8392, 0.6746], ["O", 0.6214, 0.7038, 0.0446], ["Mg", 0.5636, 0.9835, 0.453], ["Mg", 0.2878, 0.7018, 0.2798], ["O", 0.1621, 0.0916, 0.346], ["Ba", 0.7891, 0.1337, 0.7311], ["O", 0.8407, 0.8359, 0.9339], ["O", 0.3019, 0.3953, 0.4751], ["O", 0.0192, 0.787, 0.5435], ["Mg", 0.0175, 0.6384, 0.6207], ["Mg", 0.0695, 0.8987, 0.6645], ["O", 0.7807, 0.7203, 0.6522], ["Mg", 0.1228, 0.8788, 0.1221], ["O", 0.9115, 0.9578, 0.6844], ["Mg", 0.0382, 0.3024, 0.1567], ["Mg", 0.3922, 0.2713, 0.5459], ["O", 0.8046, 0.2678, 0.5379], ["O", 0.5308, 0.3075, 0.6351], ["Mg", 0.0157, 0.0359, 0.2828], ["O", 0.8636, 0.6619, 0.1503], ["O", 0.7336, 0.8888, 0.1802]]}, "structure_after_r2scan": {"lattice_angstrom": [[11.81, 0.077, 0.223], [0.077, 11.997, -0.08], [0.223, -0.08, 11.676]], "sites_fractional": [["Mg", 0.6851, 0.3635, 0.6123], ["O", 0.5641, 0.3541, 0.3234], ["O", 0.0141, 0.6588, 0.7784], ["Mg", 0.2763, 0.2993, 0.8488], ["O", 0.8123, 0.4521, 0.3726], ["O", 0.2572, 0.3408, 0.0237], ["O", 0.5623, 0.8302, 0.3433], ["Mg", 0.7543, 0.592, 0.0416], ["O", 0.4407, 0.3457, 0.8657], ["Mg", 0.6379, 0.5032, 0.385], ["O", 0.1956, 0.1478, 0.8838], ["O", 0.3738, 0.1863, 0.398], ["O", 0.1686, 0.4291, 0.8091], ["O", 0.9789, 0.9568, 0.1465], ["Mg", 0.6753, 0.8488, 0.9855], ["O", 0.151, 0.5473, 0.0897], ["Mg", 0.8136, 0.2995, 0.0247], ["Mg", 0.1315, 0.4351, 0.9744], ["Mg", 0.8597, 0.717, 0.8142], ["Mg", 0.2127, 0.576, 0.7453], ["O", 0.9507, 0.18, 0.2154], ["Mg", 0.1866, 0.3884, 0.6028], ["Mg", 0.6573, 0.4605, 0.8817], ["Mg", 0.8775, 0.0796, 0.0963], ["Mg", 0.505, 0.6252, 0.1345], ["Mg", 0.6492, 0.7657, 0.4624], ["Mg", 0.8652, 0.5822, 0.2938], ["Mg", 0.307, 0.5769, 0.5001], ["O", 0.6708, 0.5233, 0.56], ["Mg", 0.2276, 0.9813, 0.8843], ["Mg", 0.387, 0.8901, 0.1068], ["Mg", 0.4274, 0.7938, 0.4631], ["Mg", 0.5179, 0.5926, 0.5913], ["O", 0.2808, 0.2643, 0.6712], ["Mg", 0.696, 0.7284, 0.2251], ["Mg", 0.8982, 0.8189, 0.0905], ["Ba", 0.9426, 0.4294, 0.7823], ["O", 0.9073, 0.5214, 0.5998], ["O", 0.4007, 0.9869, 0.2406], ["O", 0.7093, 0.3381, 0.7829], ["Mg", 0.0484, 0.6522, 0.1758], ["O", 0.3691, 0.7238, 0.1222], ["Ba", 0.2707, 0.1401, 0.1274], ["O", 0.6195, 0.8669, 0.8254], ["Mg", 0.1688, 0.1554, 0.7173], ["O", 0.0962, 0.9029, 0.8261], ["Ba", 0.4483, 0.7251, 0.8287], ["O", 0.9092, 0.0965, 0.932], ["O", 0.9873, 0.3325, 0.0081], ["O", 0.6247, 0.0682, 0.3255], ["Mg", 0.8082, 0.6072, 0.5138], ["Mg", 0.2308, 0.6788, 0.0356], ["O", 0.2764, 0.5429, 0.3076], ["Mg", 0.1365, 0.4723, 0.3781], ["Ba", 0.7666, 0.2367, 0.333], ["O", 0.7735, 0.6967, 0.3828], ["O", 0.178, 0.0214, 0.6231], ["O", 0.4088, 0.9569, 0.5022], ["Mg", 0.4215, 0.3448, 0.0291], ["Mg", 0.5153, 0.9862, 0.8694], ["O", 0.7399, 0.1774, 0.0991], ["Mg", 0.1088, 0.7371, 0.408], ["Mg", 0.9155, 0.3965, 0.4925], ["Mg", 0.3309, 0.9747, 0.6445], ["O", 0.1467, 0.7748, 0.2489], ["O", 0.7069, 0.4257, 0.0362], ["O", 0.5649, 0.5448, 0.7732], ["Mg", 0.5977, 0.1296, 0.0361], ["Mg", 0.4454, 0.4388, 0.7325], ["Ba", 0.0016, 0.1368, 0.5299], ["Mg", 0.2134, 0.2576, 0.3844], ["O", 0.1656, 0.345, 0.2525], ["O", 0.5376, 0.7554, 0.5919], ["O", 0.2795, 0.7358, 0.4428], ["Mg", 0.0334, 0.195, 0.9034], ["Mg", 0.7653, 0.9506, 0.3339], ["O", 0.541, 0.9594, 0.0422], ["O", 0.9041, 0.9899, 0.4035], ["Mg", 0.5979, 0.4169, 0.1692], ["O", 0.0661, 0.754, 0.0399], ["Mg", 0.3151, 0.0319, 0.3819], ["O", 0.7021, 0.915, 0.5179], ["O", 0.44, 0.4695, 0.1357], ["Mg", 0.5568, 0.2566, 0.7881], ["Mg", 0.4145, 0.4513, 0.3439], ["O", 0.0756, 0.3391, 0.4799], ["O", 0.2449, 0.6792, 0.8713], ["Mg", 0.096, 0.7521, 0.878], ["O", 0.6377, 0.569, 0.2273], ["Mg", 0.5028, 0.1953, 0.2878], ["O", 0.3666, 0.5617, 0.6638], ["O", 0.4789, 0.5747, 0.4328], ["Mg", 0.9386, 0.9512, 0.8579], ["O", 0.1557, 0.5526, 0.5803], ["O", 0.4826, 0.223, 0.1201], ["Mg", 0.8748, 0.8802, 0.5404], ["Mg", 0.5691, 0.9481, 0.2155], ["Mg", 0.2604, 0.4537, 0.1643], ["O", 0.0243, 0.5935, 0.3402], ["O", 0.373, 0.9526, 0.798], ["O", 0.7798, 0.5793, 0.8656], ["O", 0.0151, 0.2204, 0.7391], ["O", 0.5923, 0.1256, 0.8666], ["O", 0.2496, 0.9413, 0.0416], ["Mg", 0.7119, 0.5891, 0.713], ["Mg", 0.6619, 0.8403, 0.6705], ["O", 0.6276, 0.7057, 0.0524], ["Mg", 0.5617, 0.9794, 0.4498], ["Mg", 0.2914, 0.7003, 0.2761], ["O", 0.1613, 0.0961, 0.3424], ["Ba", 0.7917, 0.1337, 0.7433], ["O", 0.8441, 0.8359, 0.9328], ["O", 0.304, 0.3937, 0.4684], ["O", 0.0213, 0.7888, 0.5434], ["Mg", 0.0193, 0.6394, 0.6146], ["Mg", 0.0718, 0.9013, 0.6605], ["O", 0.7832, 0.7249, 0.6522], ["Mg", 0.1221, 0.8785, 0.1251], ["O", 0.913, 0.96, 0.6848], ["Mg", 0.0366, 0.3041, 0.169], ["Mg", 0.3955, 0.2758, 0.541], ["O", 0.8149, 0.274, 0.5492], ["O", 0.5261, 0.3147, 0.6326], ["Mg", 0.0145, 0.0426, 0.2846], ["O", 0.8669, 0.6594, 0.1473], ["O", 0.7405, 0.8852, 0.1786]]}, "run_times": ["r²SCAN and HSE06 on the channel in our DFT code, 2 runs (3 to 12 atoms): 8 to 30 s each on 16 vCPUs (AMD EPYC, Intel Xeon).", "melt, quench and vibrations of the glass with PET-MAD, 6 runs (126 atoms): 1,960 to 3,613 s each on 4 vCPUs (AMD EPYC).", "r²SCAN relaxation of the glass in our DFT code, 6 runs (126 atoms): 153 to 312 s each on 16 vCPUs (AMD EPYC, Intel Xeon).", "levels of the glass in our DFT code, once with HSE06 and twice with dielectric-dependent PBE0, 6 runs (126 atoms): 444 to 692 s each on 16 vCPUs (AMD EPYC).", "melt and quench of the film with PET-MAD, 16 runs (152 atoms): 1,281 to 3,345 s each on 4 vCPUs (AMD EPYC, Intel Xeon).", "relaxation of the sheet on the film with PET-MAD and D3, 16 runs (188 atoms): 494 to 800 s each on 4 vCPUs (AMD EPYC).", "r²SCAN+rVV10 relaxation of the stack in our DFT code, 16 runs (188 atoms): 93 to 398 s each on 16 vCPUs (AMD EPYC, Intel Xeon)."]}